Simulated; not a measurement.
{"formula": "C13H22O4", "space_group": "P-1", "property": "refractive index and optical absorption", "method": {"name": "r²SCAN+rVV10 by independent particles, moved to HSE06's gap, without excitons, local fields, phonons or spin–orbit coupling", "program": "dft", "known_error": "In our tests on three crystals of molecules or rare-gas atoms the refractive index was 6 to 9% too high, partly because their relaxed cells are denser than the measured ones."}, "notes": ["The onsets rest on HSE06's gap, which is too narrow in such crystals, and leave out excitons, which lower a real edge and so take back much of that error, or reverse it. In our two tests, that gap lay 0.3 and 0.4 eV above the measured edge of absorption.", "The remaining notes are on the crystal's structure and ground state.", "In a crystal of molecules, the gap in r²SCAN+rVV10 was typically 35 to 45% narrower than by G₀W₀ in our tests."], "structure": {"cell": {"a": 5.324, "b": 9.75, "c": 12.297, "alpha": 92.03, "beta": 94.9, "gamma": 103.15}, "sites": [["C", "2i", 0.0553, 0.1304, 0.2651], ["C", "2i", 0.0604, 0.9795, 0.2928], ["C", "2i", 0.1034, 0.7414, 0.2145], ["C", "2i", 0.103, 0.8942, 0.1919], ["C", "2i", 0.1222, 0.6499, 0.1122], ["C", "2i", 0.1374, 0.3442, 0.7364], ["C", "2i", 0.2053, 0.4865, 0.8017], ["C", "2i", 0.2184, 0.66, 0.3863], ["C", "2i", 0.2796, 0.5152, 0.3839], ["C", "2i", 0.3035, 0.2029, 0.2175], ["C", "2i", 0.3362, 0.7454, 0.4909], ["C", "2i", 0.354, 0.1179, 0.1188], ["C", "2i", 0.3549, 0.9667, 0.1458], ["H", "2i", 0.0159, 0.3762, 0.0393], ["H", "2i", 0.0272, 0.1905, 0.3382], ["H", "2i", 0.059, 0.1094, 0.8705], ["H", "2i", 0.1103, 0.8711, 0.7949], ["H", "2i", 0.1191, 0.0714, 0.6733], ["H", "2i", 0.2197, 0.9823, 0.3561], ["H", "2i", 0.198, 0.4566, 0.4516], ["H", "2i", 0.2019, 0.4567, 0.3069], ["H", "2i", 0.2032, 0.1174, 0.0522], ["H", "2i", 0.2393, 0.5758, 0.7498], ["H", "2i", 0.2668, 0.6871, 0.5607], ["H", "2i", 0.3007, 0.2941, 0.74], ["H", "2i", 0.2825, 0.8468, 0.4934], ["H", "2i", 0.293, 0.3089, 0.1947], ["H", "2i", 0.3224, 0.6535, 0.0952], ["H", "2i", 0.3754, 0.4945, 0.8604], ["H", "2i", 0.3835, 0.9071, 0.0727], ["H", "2i", 0.4667, 0.2148, 0.2807], ["H", "2i", 0.4891, 0.5268, 0.3935], ["H", "2i", 0.4532, 0.2379, 0.5038], ["H", "2i", 0.5167, 0.9658, 0.207], ["H", "2i", 0.4613, 0.8307, 0.911], ["O", "2i", 0.0173, 0.5084, 0.1407], ["O", "2i", 0.0255, 0.3139, 0.9761], ["O", "2i", 0.0544, 0.3504, 0.6241], ["O", "2i", 0.3118, 0.7358, 0.2944]], "relaxed_in": "r²SCAN+rVV10", "starting_structure": "a measured one from the Crystallography Open Database"}, "values": {"refractive_index_at_long_wavelengths": 1.57, "electronic_permittivity": 2.46, "refractive_index_at_589_nm": 1.58, "refractive_index_at_589_nm_by_polarisation": {"at 25° from b": 1.57, "at 36° from a": 1.58, "at 36° from c": 1.59}, "birefringence_at_long_wavelengths": 0.022, "birefringence_at_589_nm": 0.023, "abbe_number": 75, "onset_of_direct_absorption_at_1_per_μm_eV": 7.03, "onset_above_band_gap_eV": 0.18, "onset_of_direct_absorption_at_10_per_μm_eV": 8.62, "direct_absorption_at_589_nm_per_μm": 0, "efficiency_of_an_ideal_solar_cell_0.5_μm_thick_by_direct_absorption_percent": 0.0}, "ground_state": {"method": "r²SCAN+rVV10", "program": "dft", "energy_above_hull_meV_per_atom": 135, "magnetic_order": "none"}, "notes_on_the_results": {"notes": ["Every transition is moved up by 1.17 eV, which makes the least direct gap 6.98 eV, as in HSE06. The band gap in HSE06 is 6.86 eV, and without phonons nothing is absorbed between the two.", "The transition across r²SCAN+rVV10's least direct gap, at Γ, is weak: its Kane energy 2|p|²/m is 0.19 eV, as a mean over polarisations. The first transition at that point whose mean Kane energy is 1 eV or more lies 2.51 eV higher.", "Some polarisation reaches 1 per μm at 6.98 eV, and each has done so by 7.60 eV. But they don't all reach it at once until 7.81 eV."]}, "run_times": {"this_property": ["HSE06 single point with band energies (78 atoms, 12 k-points, bands at 4 k-points): 40 s on 32 vCPUs (Intel Xeon).", "r²SCAN+rVV10 single point with independent-particle optics (78 atoms, 30 k-points, 273 bands, k·p interpolation between the k-points): 98 s on 16 vCPUs (Intel Xeon).", "r²SCAN+rVV10 single point with independent-particle optics (78 atoms, 30 k-points, 1 k-point for the optics, 124 empty bands): 26 s on 16 vCPUs (AMD EPYC).", "Together these used 54 vCPU-minutes."]}}